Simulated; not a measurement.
{"formula": "RbLuHgTe3", "space_group": "Cmcm", "property": "relaxed structure and formation energy", "method": {"name": "r²SCAN+rVV10", "program": "dft"}, "notes": ["A learned potential took the relaxation's first steps, and DFT finished it. No distortion of lower symmetry was looked for, except any that an order of spins or orbitals brings, so the crystal may be unstable against one.", "The values with spin–orbit coupling rest on a further run, with no atom moved. All the others leave it out.", "The hull is built from a list of measured and predicted phases of these elements, in the same method. Most of those were relaxed by a learned potential and then loosely by DFT, which in a few left the potential's cell as it was.", "A label such as Te1 counts that element's sites, in the structure's order.", "Our list of phases has no other structure of this formula, so none was compared.", "Without spin–orbit coupling, a narrow gap in r²SCAN+rVV10 of a compound of Sb, Te, Hg or Tl can be too wide as well as too narrow.", "With spin–orbit coupling a gap in r²SCAN+rVV10 is usually too narrow, so it needn't be nearer the real one than the gap without."], "values": {"formation_energy_eV_per_atom": -1.095, "energy_above_hull_meV_per_atom": 3, "cohesive_energy_eV_per_atom": 3.37, "band_gap_eV": 1.18, "gap_is_direct": true, "least_direct_gap_eV": 1.18, "density_g_per_cm3": 6.85, "volume_Å3_per_atom": 34.09, "magnetic_order": "none", "formation_energy_with_spin_orbit_eV_per_atom": -1.097, "band_gap_with_spin_orbit_eV": 0.97, "least_direct_gap_with_spin_orbit_eV": 0.97, "dimensions_of_bonding": 3, "is_polar": false, "nearest_neighbours_Å": {"Hg–Te": 2.77, "Lu–Te": 3.06, "Rb–Te": 3.68}, "neighbours": {"Rb": "8 Te (2 at 3.68, 4 at 3.77 and 2 at 3.92 Å) and 2 Hg at 3.89 Å", "Lu": "6 Te (4 at 3.06 and 2 at 3.11 Å) [LuTe₆ octahedron, angles 84 to 96°]", "Hg": "4 Te (2 at 2.77 and 2 at 2.87 Å) [HgTe₄ tetrahedron, angles 100 to 122°]", "Te1": "2 Hg at 2.87 Å, 2 Lu at 3.11 Å and 2 Rb at 3.68 Å", "Te2": "1 Hg at 2.77 Å, 2 Lu at 3.06 Å and 3 Rb (2 at 3.77 and 1 at 3.92 Å)"}, "shortest_distances_of_other_pairs_Å": {"Lu–Hg": 3.72}, "lowest_mixture_of_other_formulas": [{"formula": "RbLuTe2", "space_group": "R-3m", "share_of_atoms": 0.667, "formation_energy_eV_per_atom": -1.566, "structure_is_by_analogy": true}, {"formula": "HgTe", "space_group": "F-43m", "share_of_atoms": 0.333, "formation_energy_eV_per_atom": -0.161, "structure_is_from": "the Materials Project"}], "energy_above_that_mixture_meV_per_atom": 3}, "structure": {"cell": {"a": 4.41, "b": 15.976, "c": 11.614}, "sites": [["Rb", "4c", 0, 0.2458, 0.25], ["Lu", "4a", 0, 0, 0], ["Hg", "4c", 0, 0.5455, 0.25], ["Te", "4c", 0, 0.9302, 0.25], ["Te", "8f", 0, 0.3705, 0.541]], "relaxed_in": "r²SCAN+rVV10", "before_relaxation": {"source": "a calculated one from the Open Quantum Materials Database", "space_group": "Cmcm", "cell": {"a": 4.447, "b": 16.445, "c": 11.681}, "sites": [["Rb", "4c", 0, 0.2441, 0.25], ["Lu", "4a", 0, 0, 0], ["Hg", "4c", 0, 0.543, 0.25], ["Te", "4c", 0, 0.9294, 0.25], ["Te", "8f", 0, 0.3736, 0.5405]]}}, "notes_on_the_results": {"notes": ["Through its 6 Te, Lu shares edges with 2 Lu and 4 Hg, and corners with 2 Lu (Lu–Te–Lu 138°). Through its 4 Te, Hg shares edges with 4 Lu, and corners with 2 Hg (Hg–Te–Hg 100°). That count leaves out Rb.", "The formation energy is relative to bcc Rb, hcp Lu (ferromagnetic in r²SCAN+rVV10, unlike the real metal; the moments lower that metal by about 25 meV per Lu atom), solid Hg and trigonal Te.", "No moments survive from a start with parallel spins.", "The band gap is direct, at Γ. The conduction bands are as low at the zone-boundary point k = (0, 1, 0), to within 0.01 eV. Here k is in the reciprocal axes of the conventional cell."], "on_the_method": {"known_error": "On compounds with a large volume per atom in our tests, it missed measured formation enthalpies by 0.06 eV per atom and volumes by 1.7% on average. Its competing phases and elements may have used any of our builds. Put on one zero, their energies agreed within 0.13 meV per atom in nine of ten, but about one magnetic run in fifty ended in another state."}}, "run_times": {"relaxation_and_ground_state": ["The learned potential PET-MAD, first guess at the structure, which DFT may not use (12 atoms): 14 s on 4 vCPUs (Intel Xeon).", "r²SCAN+rVV10 single point, 3 runs (12 atoms): from 16 s (20 k-points) to 36 s (24 k-points, spin-polarised) on 4 vCPUs (Intel Xeon), summing to 82 s.", "r²SCAN+rVV10 relaxation (12 atoms, 24 k-points, 8 steps): 64 s on 4 vCPUs (Intel Xeon).", "r²SCAN+rVV10 single point with band energies (12 atoms, 24 k-points, bands at 49 k-points): 12 s on 16 vCPUs (Intel Xeon).", "r²SCAN+rVV10 single point with band energies (12 atoms, 24 k-points, bands at 8 k-points): 25 s on 4 vCPUs (Intel Xeon).", "r²SCAN+rVV10+SOC single point with band energies, 2 runs (12 atoms, 20 k-points): 18 s (bands at 8 k-points) and 21 s (with a search for the band edges over many further k-points) on 16 vCPUs (Intel Xeon).", "Together these used 26 vCPU-minutes."]}}